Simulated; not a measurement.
{"step": "CNH2* → CNH* + H*", "face": "Mo(321)", "about": "Part of a network of reactions for the thermal atomic layer deposition of Mo on itself. The slab was cut from the crystal at rev-vdW-DF2's lattice (a = 3.149 Å), and is 8.2 Å thick, with its lowest 45% of atoms held. It has narrow (110) terraces, between close-packed steps. In rev-vdW-DF2's tests of this slab with Cl, CO and an adatom, a finer k-mesh than the energies' moved an energy of adsorption by up to 0.02 eV (0.9%), a wider cell (where the site was the same) by 0.010 eV (0.5%), and more held layers by 0.007 eV (0.4%), where the percentages are of those energies' mean size.", "method": "Plane-wave PAW DFT in our DFT code. rev-vdW-DF2 made the structures and vibrations, from starts that learned potentials proposed, and r²SCAN+rVV10, optB88-vdW and RPBE are single points on those structures. optB88-vdW is close kin to rev-vdW-DF2, so their agreement shows little, and RPBE has no dispersion, so it binds large fragments too weakly. A star marks what is adsorbed. Each fragment is alone in its cell on a clean face, where a film that grows is crowded and rough. Energies are electronic, with no zero-point energy unless they say so. The slab is Mo66, with its lowest 30 atoms held, in a cell of 1.11 nm² by 22.5 Å, with a dipole correction. Its k-mesh is 2×2 shifted for structures and 3×3 for energies, which are extrapolated from a Gaussian smearing of 0.2 eV. Each energy had a search for lower electronic states. rev-vdW-DF2's also tested for a magnet, and the other methods have spin only where it found one. Wavenumbers are with the slab held still, so by the reduced mass the stretch of a bond to one of its atoms is too low, by up to about half where that atom is much the lighter. Reactants and products are each at their lowest found, and apart, from runs that aren't among those timed here. Atoms count as bonded within 1.22 times the sum of their covalent radii plus 0.1 Å, and hollows of different stacking aren't told apart.", "search": "The learned potential PET-MAD began 18 scans and 40 guesses with the bonds half made, and refined the lowest, which it also tried at 24 other places. Another learned potential climbed from 32 copies of the lowest tops. DFT tried 4 of the lowest paths, and a lower one may exist. Moves between sites and conformers are taken to be faster than the step. One calculator jumped between all these structures, which is the likely cause of any warning on its trajectory's energy.", "known_errors": ["Against 15 barriers of small molecules on Ru, Rh, Ir and NiAl, derived from measurements (three are those of functionals that match molecular beams, one of them RPBE), the mean absolute error was 0.41 eV (46% of the mean size) in rev-vdW-DF2, 0.50 (55%) in r²SCAN+rVV10, 0.35 (39%) in optB88-vdW and 0.16 (18%) in RPBE. On average rev-vdW-DF2 put the 7 from the gas 0.56 eV (77%) too low, the 5 splittings on the surface 0.29 eV (31%) too low and the 3 recombinations 0.28 eV (22%) too high. In rev-vdW-DF2, 29 differences between them of over 0.2 eV (0.87 on average) were 58% off, and 86% had the right sign. So rev-vdW-DF2 missed our pass mark (0.2 eV and 25%, with differences under 50% off and 85% right in sign). RPBE met it. Trends between faces are barely tested. No measured case had a halogen, a precursor or a large ligand, or was on Mo or a silicide.", "A random 162 steps were searched again on PET-MAD alone, about three times as hard and from another seed. In rev-vdW-DF2 its top was over 0.1 eV lower (about 14% of a typical barrier) in 24, and that much higher in 11. Only 10 of the lower ones were converged saddles that lead to the products, and those were at most 0.5 eV lower.", "As a test of the program alone, VASP made r²SCAN+rVV10 single points on the same structures for 1099 steps of smaller fragments without spin. Its barriers differed from our DFT code's by a mean 0.004 eV (0.6% of their mean size), and by at most 0.03."], "outcome": "The top is a saddle that was converged on DFT's forces, with a negative curvature along its mode. DFT relaxations from its two sides gave the structures before and after it. Those could stop at 0.05 eV/Å, so either may be a shelf and no true minimum.", "top_above_the_reactants_eV": {"rev-vdW-DF2": 0.97, "r²SCAN+rVV10": 1.01, "optB88-vdW": 0.99, "RPBE": 0.99, "range": "0.04 eV, 4% of their mean size (0.04 eV without RPBE)"}, "reaction_energy_eV": {"rev-vdW-DF2": -0.71, "r²SCAN+rVV10": -0.82, "optB88-vdW": -0.74, "RPBE": -0.71, "range": "0.11 eV, 15% of their mean size (0.11 eV without RPBE)", "signs": "agree"}, "rates": {"about": "By transition-state theory, at kT/h over the highest in free energy of the top and the two sides, with no tunnelling, diffusion or count of equivalent paths. Where two fragments meet, a constant is per site, and is to be multiplied by both coverages. The adsorbate's atoms vibrate harmonically on a rigid slab, with imaginary modes and those under 50 cm⁻¹ raised to that, which understates the entropy of what is loosely bound.", "°C": [200, 300, 400], "forward": {"rev-vdW-DF2_zero_point_change_to_the_top_eV": -0.24, "rev-vdW-DF2_prefactor_over_the_top_at_300_°C_per_s": "2.0e+13", "log10_rate_constant_per_s": {"rev-vdW-DF2": [5.4, 6.9, 7.9], "r²SCAN+rVV10": [4.9, 6.5, 7.6], "optB88-vdW": [5.2, 6.7, 7.8], "RPBE": [5.2, 6.7, 7.8], "range": [0.5, 0.4, 0.3], "range_without_RPBE": [0.5, 0.4, 0.3]}}, "backward": {"rev-vdW-DF2_zero_point_change_to_the_top_eV": -0.07, "rev-vdW-DF2_prefactor_over_the_top_at_300_°C_per_s": "1.7e+13", "log10_rate_constant_per_s": {"rev-vdW-DF2": [-4.1, -1.0, 1.2], "r²SCAN+rVV10": [-5.7, -2.4, 0.0], "optB88-vdW": [-4.6, -1.4, 0.8], "RPBE": [-4.2, -1.1, 1.1], "range": [1.6, 1.4, 1.2], "range_without_RPBE": [1.6, 1.4, 1.2]}}}, "in_rev-vdW-DF2": {"apart": {"CNH2*": "C to 4 Mo; N to 1 Mo", "CNH*": "C to 4 Mo; N to 2 Mo", "H*": "H to 2 Mo"}, "along_the_path": {"before": {"eV_against_the_top_on_the_structures_mesh": -0.97, "parting_N2–H3_Å": 1.02, "bonded": "C to 4 Mo; N to 1 Mo"}, "top": {"eV_against_the_top_on_the_structures_mesh": 0.0, "parting_N2–H3_Å": 1.42, "bonded": "C to 4 Mo; N to 1 Mo; H to 2 Mo"}, "after": {"eV_against_the_top_on_the_structures_mesh": -1.48, "parting_N2–H3_Å": 2.72, "bonded": "C to 4 Mo; N to 2 Mo; H to 3 Mo"}}, "at_the_top": {"bonds_to_the_slab_Å": {"C1–Mo(s)": [2.12, 2.15, 2.41, 2.45], "N2–Mo(s)": [2.25], "H3–Mo(s)": [1.97, 2.11]}, "own_bonds_Å": {"C1–N2": 1.35, "N2–H4": 1.03}, "bader_charge_e": -1.1, "bader_charges_e": {"C1": -0.32, "N2": -1.13, "H3": -0.05, "H4": 0.39}, "work_function_eV": {"clean": 4.45, "with_it": 4.29}, "d_band_centre_of_the_bonded_atoms_when_clean_eV": -0.19, "largest_move_of_a_slab_atom_Å": 0.18, "wavenumbers_cm-1": "1319i 172 189 287 365 368 495 829 1030 1185 1214 3339", "structure_Å": "C1 0.00 0.00 0.23; N2 -0.43 -0.50 1.41; H3 -1.81 -0.82 1.39; H4 0.22 -0.72 2.18; Mo(s) -1.26 0.41 -1.47; Mo(s) 0.81 -1.50 -1.48; Mo(s) 1.68 0.92 -0.68; Mo(s) -1.17 -2.15 0.07; Mo(s) -3.36 -0.40 0.02"}}, "run_times": ["a search for a fragment's poses with the learned potential PET-MAD (70 atoms): 93 s on 16 vCPUs (AMD EPYC).", "a search for a step's saddles with the learned potential PET-MAD (70 atoms): 262 s on 16 vCPUs (Intel Xeon).", "rev-vdW-DF2 search for a saddle and its ends in our DFT code, with the learned potential PET-MAD choosing the steps, 2 runs (70 atoms): 491 to 750 s each on 16 vCPUs (AMD EPYC).", "rev-vdW-DF2 relaxation of a slab in our DFT code (66 atoms): 29 s on 16 vCPUs (AMD EPYC).", "rev-vdW-DF2 single point on a slab in our DFT code, with a search for lower electronic states, 3 runs (66 to 70 atoms): 15 to 281 s each on 16 vCPUs (AMD EPYC).", "r²SCAN+rVV10 single point on a slab in our DFT code, with a search for lower electronic states, 2 runs (66 to 70 atoms): 109 to 163 s each on 16 vCPUs (AMD EPYC).", "optB88-vdW single point on a slab in our DFT code, with a search for lower electronic states, 2 runs (66 to 70 atoms): 31 to 60 s each on 16 vCPUs (AMD EPYC).", "RPBE single point on a slab in our DFT code, with a search for lower electronic states, 2 runs (66 to 70 atoms): 29 to 45 s each on 16 vCPUs (AMD EPYC).", "searches for saddles and their ends with a learned potential, and not DFT (70 atoms): 26 s on one shared H100.", "rev-vdW-DF2 force constants of an adsorbate by finite differences in our DFT code (70 atoms): 371 s on 16 vCPUs (AMD EPYC)."]}